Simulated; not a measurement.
{"formula": "Ti6GaSb", "space_group": "Pm-3", "property": "altermagnetism and spin splitting", "method": {"name": "r²SCAN", "program": "dft", "known_error": "Its classing of a given order agreed with a second analysis for all 137 antiferromagnets in our tests, so it is as sure as the calculated order and structure."}, "notes": ["In the calculated order, spins are opposed in half of the Ti–Ti pairs at 2.52 Å and in half at 2.63 Å. The real crystal's pattern can be another.", "The values leave out spin–orbit coupling.", "The remaining notes are on the crystal's structure and ground state.", "r²SCAN can give a metal moments that are too large, or that the real one lacks, and can choose the wrong order."], "caution": "The crystal's structure or ground state is in some doubt; see the notes after the results.", "structure": {"cell": {"a": 5.147}, "sites": [["Ti", "6f", 0.2444, 0, 0.5], ["Ga", "1a", 0, 0, 0], ["Sb", "1b", 0.5, 0.5, 0.5]], "relaxed_in": "r²SCAN", "starting_structure": "a calculated one from the Open Quantum Materials Database"}, "values": {"is_altermagnet": false, "largest_spin_moment_within_a_sphere_μB": 0.67}, "ground_state": {"method": "r²SCAN", "program": "dft", "energy_above_hull_meV_per_atom": 18, "magnetic_order": "antiferromagnetic"}, "notes_on_the_results": {"notes": ["It isn't an altermagnet, since a translation takes one spin's atoms to the other's, which makes the two spins' bands the same at every k-point. None of the orders that were searched is one.", "The remaining notes are on the crystal's structure and ground state.", "In its magnetic order, a distortion strains the crystal by up to 0.4%, which is averaged out in the structure that is given."]}}